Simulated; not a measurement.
{"guest": "Sb", "face": "Ti(0001)", "about": "Sb in place of Ti, from the face inwards. That bears on whether it gathers at the face of a growing film of Ti, or is buried in it.", "method": "Plane-wave PAW DFT in VASP 6.6.1, with its usual datasets at 450 eV. rev-vdW-DF2 made the structures, from the proposals of the learned potential PET-MAD. RPBE, BEEF-vdW and r²SCAN+rVV10 are single points on those, with all lengths scaled to each one's own lattice. The face is an ideal one, in a small cell with no other defect, and energies are electronic unless they say otherwise. The slab is Ti42, 11.5 Å thick with its lowest 14 atoms held, in a cell of 0.51 nm² by 25 Å. Its k-mesh is 3×3 for structures and 5×5 for energies, which are extrapolated from a Gaussian smearing of 0.2 eV, and have a dipole correction. The slab's runs have no spin, and each state was tested for a magnet from one start in rev-vdW-DF2. Against rev-vdW-DF2's, lengths are +1.8% in RPBE, +0.7% in BEEF-vdW, +0.6% in r²SCAN+rVV10. The guest is counted from SbH3 less 3/2 H2, in the gas, and the atom that it replaces from solid Ti.", "search": "One Ti atom was replaced in each of 3 of its planes. At each site, PET-MAD relaxed 32 starts up to 1.5 Å off the site, and DFT the lowest one or two that stayed within 2.4 Å of it and left the other atoms on theirs. Any structure in which whole planes of the film had slid was set aside, even if lower, since these values are for the unfaulted film. The guest may be lower between the atoms, on top of the face, or where a neighbour has filled the site, none of which is sought here, and nor is any barrier.", "known_errors": ["Our check against measurements, mostly quoted ones, had only lone atoms in pure metals, with no halogen and only two on a lattice site. It added the interstitials' zero-point energies. For the deepest H's energy against the enthalpy of solution in the bulk, in 14 cases (H), rev-vdW-DF2 was off by a mean 0.11 eV (24% of their mean size), and by 21% in the changes between them, which met our mark. The first figure is 42% in RPBE, 52% in BEEF-vdW and 23% in r²SCAN+rVV10. For the face's state against the deepest, beside the enthalpy of segregation, in 15 cases (C, S, Si and H), rev-vdW-DF2 was off by a mean 0.29 eV (23% of their mean size), and by 56% in the changes between them, which missed our mark. The first figure is 25% in RPBE, 25% in BEEF-vdW and 30% in r²SCAN+rVV10. Those on a lattice site were off by 0.70 eV (50%) and 0.75 eV (79%), against measurements that we had marked beforehand as weak.", "In random samples, the differences between a case's states and tops moved by a mean 0.01 eV (1% of their mean size) and at most 0.10 eV, in 174 cases, with two more k-points each way in rev-vdW-DF2. Lone atoms' formation energies then moved by a mean 0.01 eV (1% of their mean size) and at most 0.14 eV, in 171 cases. The Bader charges' grid wasn't tested.", "Our DFT code, a second code with its own datasets, differed on the energies between states and tops by a mean 0.02 eV (1% of their mean size) and at most 0.14 eV, in 122 cases, and in r²SCAN+rVV10 by a mean 0.02 eV (1% of their mean size) and at most 0.15 eV, in 122 cases. It didn't repeat the formation energies.", "On lattice sites, a larger slab moved those differences in rev-vdW-DF2 by a mean 0.11 eV (13% of their mean size) and at most 0.53 eV, in 18 cases, and the formation energies by a mean 0.09 eV (5% of their mean size) and at most 0.59 eV, in 20 cases.", "Between the atoms, a larger slab moved those differences in rev-vdW-DF2 by a mean 0.08 eV (4% of their mean size) and at most 0.37 eV, in 9 cases, and the formation energies by a mean 0.05 eV (4% of their mean size) and at most 0.20 eV, in 9 cases.", "With three times the starts, on the same potential, 1 of 119 states and 1 of 15 tops were new or over 0.05 eV lower."], "sites": [{"site_under_the_outermost_atoms_Å": 0.0, "the_guest_lies": "in the site", "formation_energy_eV": {"rev-vdW-DF2": -4.34, "RPBE": -3.79, "BEEF-vdW": -4.15, "r²SCAN+rVV10": -4.66, "range": "0.87 eV, 21% of their mean size", "signs": "agree"}, "energy_over_that_at_4.5_Å_eV": {"rev-vdW-DF2": -1.51, "RPBE": -1.58, "BEEF-vdW": -1.6, "r²SCAN+rVV10": -1.75, "range": "0.24 eV, 15% of their mean size", "signs": "agree"}, "in_rev-vdW-DF2": {"move_off_the_site_Å": 0.53, "height_over_the_clean_face's_outermost_atoms_Å": 0.53, "nearest_neighbours_Å": {"Ti": [2.96, 2.96, 2.96, 2.97, 2.97, 2.97, 3.13, 3.13, 3.13]}, "bader_charge_e": -1.29, "largest_move_of_a_film_atom_Å": 0.1, "it_and_its_neighbours_Å": "Sb 0.00 0.00 0.53; Ti -0.53 -2.85 -0.04; Ti -2.20 1.89 -0.04; Ti 2.74 0.97 -0.04; Ti -2.76 -0.92 -0.04; Ti 2.19 -1.93 -0.05; Ti 0.58 2.86 -0.05; Ti -1.09 -1.24 -2.13; Ti -0.53 1.57 -2.13; Ti 1.62 -0.32 -2.13"}}, {"site_under_the_outermost_atoms_Å": 2.2, "the_guest_lies": "in the site", "formation_energy_eV": {"rev-vdW-DF2": -2.37, "RPBE": -1.81, "BEEF-vdW": -2.14, "r²SCAN+rVV10": -2.52, "range": "0.71 eV, 32% of their mean size", "signs": "agree"}, "energy_over_that_at_4.5_Å_eV": {"rev-vdW-DF2": 0.46, "RPBE": 0.41, "BEEF-vdW": 0.41, "r²SCAN+rVV10": 0.4, "range": "0.06 eV, 14% of their mean size", "signs": "agree"}, "in_rev-vdW-DF2": {"move_off_the_site_Å": 0.1, "height_over_the_clean_face's_outermost_atoms_Å": -2.26, "nearest_neighbours_Å": {"Ti": [2.83, 2.83, 2.83, 2.86, 2.86, 2.87, 2.9, 2.9, 2.9, 2.93, 2.93, 2.93]}, "bader_charge_e": -1.61, "largest_move_of_a_film_atom_Å": 0.13, "it_and_its_neighbours_Å": "Sb 0.00 0.00 -2.26; Ti -1.57 0.35 0.07; Ti 1.09 1.18 0.07; Ti 0.48 -1.54 0.07; Ti -1.66 0.32 -4.57; Ti 1.11 1.28 -4.57; Ti 0.56 -1.60 -4.57; Ti 0.52 2.85 -2.11; Ti -2.73 -0.97 -2.11; Ti 2.21 -1.88 -2.11; Ti -2.21 1.93 -2.12; Ti 2.77 0.95 -2.12; Ti -0.57 -2.88 -2.12"}}, {"site_under_the_outermost_atoms_Å": 4.5, "the_guest_lies": "in the site", "formation_energy_eV": {"rev-vdW-DF2": -2.83, "RPBE": -2.22, "BEEF-vdW": -2.55, "r²SCAN+rVV10": -2.92, "range": "0.70 eV, 27% of their mean size", "signs": "agree"}, "in_rev-vdW-DF2": {"move_off_the_site_Å": 0.07, "height_over_the_clean_face's_outermost_atoms_Å": -4.46, "nearest_neighbours_Å": {"Ti": [2.9, 2.9, 2.9, 2.91, 2.91, 2.91, 2.92, 2.92, 2.92, 2.95, 2.95, 2.95]}, "bader_charge_e": -1.65, "largest_move_of_a_film_atom_Å": 0.11, "it_and_its_neighbours_Å": "Sb 0.00 0.00 -4.46; Ti -0.53 1.59 -2.09; Ti 1.64 -0.34 -2.09; Ti -1.11 -1.26 -2.09; Ti -0.55 1.58 -6.83; Ti -1.09 -1.27 -6.83; Ti 1.65 -0.31 -6.83; Ti -2.23 1.88 -4.49; Ti 2.74 0.99 -4.49; Ti -0.52 -2.87 -4.50; Ti 0.59 2.89 -4.52; Ti -2.80 -0.93 -4.52; Ti 2.21 -1.96 -4.52"}}], "doubts": ["Some of these results are doubtful; see the notes after them."], "notes_on_the_results": {"doubts": ["The clean slab is 0.02 eV lower with spin in rev-vdW-DF2, with a moment of 5.1 μB. Every method's energy includes that gain, and the structure wasn't relaxed with it.", "The state at 2.2 Å is 0.02 eV lower with spin in rev-vdW-DF2, with a moment of 6.5 μB. Every method's energy includes that gain, and the structure wasn't relaxed with it.", "The state at 4.5 Å is 0.02 eV lower with spin in rev-vdW-DF2, with a moment of 5.6 μB. Every method's energy includes that gain, and the structure wasn't relaxed with it."]}, "run_times": ["rev-vdW-DF2 single points on a crystal at several volumes in VASP (2 atoms): 539 s on 16 vCPUs (AMD EPYC).", "RPBE single points on a crystal at several volumes in VASP (2 atoms): 63 s on 16 vCPUs (AMD EPYC).", "BEEF-vdW single points on a crystal at several volumes in VASP (2 atoms): 542 s on 16 vCPUs (AMD EPYC).", "r²SCAN+rVV10 single points on a crystal at several volumes in VASP (2 atoms): 160 s on 16 vCPUs (AMD EPYC).", "a search with the learned potential PET-MAD, 4 runs (42 atoms): 29 to 48 s each on 16 vCPUs (AMD EPYC).", "rev-vdW-DF2 relaxation of a slab in VASP, with the learned potential PET-MAD choosing the steps, 5 runs (42 atoms): 1,123 to 2,984 s each on 16 vCPUs (AMD EPYC).", "rev-vdW-DF2 single point on a slab in VASP, with Bader's charges by critic2, 4 runs (42 atoms): 906 to 3,262 s each on 16 vCPUs (AMD EPYC).", "RPBE, BEEF-vdW and r²SCAN+rVV10 single points on a slab in VASP, 4 runs (42 atoms): 4,280 to 7,223 s each on 16 vCPUs (AMD EPYC, Intel Xeon).", "rev-vdW-DF2 test for spin in VASP, 4 runs (42 atoms): 6,382 to 10,992 s each on 16 vCPUs (AMD EPYC, Intel Xeon).", "rev-vdW-DF2 relaxation of a molecule, and its single points in four functionals, in VASP, 2 runs (2 to 4 atoms): 132 to 213 s each on 16 vCPUs (AMD EPYC)."]}